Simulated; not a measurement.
{"formula": "BiTaO4", "space_group": "Pnna", "property": "core-level binding energy in X-ray photoemission", "of": {"line": "Ta 4f7/2"}, "method": {"name": "HSE06 without the valence electrons' spin–orbit coupling, with a core electron taken out of one atom in a supercell of 96 atoms, and the valence electrons relaxed (ΔSCF)", "program": "dft", "known_error": "In our tests without moments, this calculation in HSE06 put 15 measured lines of elements past Ti too low by 0.4 to 2.8 eV, so only differences between one element's crystals should be set against measurements."}, "notes": ["The hole leaves the supercell charged. The DFT code adds 0.35 eV for its periodic images, with the electrons' permittivity of 5.2 to 5.5 that it gives in r²SCAN.", "Counted from the valence band's top, an energy tells as much of that top as of the atom's charge, and a spectrum that is counted from the Fermi level would lie higher.", "By the DFT code's own estimate, its PAW data for the atom with the hole could move these energies by up to 0.25 eV.", "The energies are the calculation's own, with no measured line to set their scale. In the supercell, the DFT code's search for a lower state of the electrons was off. Satellites, vibrations and surfaces are left out.", "The remaining notes are on the crystal's structure and ground state.", "With spin–orbit coupling a gap in r²SCAN is usually too narrow, so it needn't be nearer the real one than the gap without."], "values": {"binding_energy_from_the_valence_band_top_eV": 22.73, "counted_from": "the valence band's top"}, "structure": {"cell": {"a": 5.66, "b": 11.801, "c": 4.985}, "sites": [["Bi", "4c", 0.25, 0, 0.2209], ["Ta", "4d", 0.6361, 0.25, 0.25], ["O", "8e", 0.0849, 0.0977, 0.9123], ["O", "8e", 0.1435, 0.6959, 0.0058]], "relaxed_in": "r²SCAN", "starting_structure": "a measured one from the Crystallography Open Database"}, "ground_state": {"method": "r²SCAN", "program": "dft", "energy_above_hull_meV_per_atom": 0, "magnetic_order": "none"}, "notes_on_the_results": {"notes": ["The same calculation in plain r²SCAN gives 23.81 eV. Part of that difference is the core's own, and alike in all of the element's crystals.", "The remaining notes are on the crystal's structure and ground state.", "Without spin–orbit coupling, a wide gap in r²SCAN of an oxide of Bi is typically within about 10% of the measured edge of absorption."]}, "run_times": {"this_property": ["HSE06 single point (24 atoms, 16 k-points): 17 s on 16 vCPUs (AMD EPYC).", "r²SCAN DFPT permittivity and Born charges with their ground state (24 atoms, 24 k-points, 24-point k-mesh for the density and further k-points of its own for the field's response): 31 s on 16 vCPUs (AMD EPYC).", "pydefect, image-charge correction: 1 s on 4 vCPUs (Intel Xeon).", "HSE06 ΔSCF core-level binding energy from a ground state and a spin-polarised core-hole run (96 atoms, 4 k-points): 38 min on 32 vCPUs (AMD EPYC).", "r²SCAN single point (24 atoms, 16 k-points): 19 s on 4 vCPUs (Intel Xeon).", "r²SCAN ΔSCF core-level binding energy from a ground state and a spin-polarised core-hole run (96 atoms, 4 k-points): 73 s on 16 vCPUs (AMD EPYC).", "Together these used 21 vCPU-hours."]}}